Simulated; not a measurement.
{"formula": "In2CrF5", "space_group": "C2/m", "property": "relaxed structure and formation energy", "method": {"name": "r²SCAN+U+rVV10 (U = 1 eV on Cr)", "program": "dft", "known_error": "On oxides and halides with a U in our tests, it missed measured formation enthalpies by 0.03 eV per atom and volumes by 2% on average; but in 131 F-rich crystals, r²SCAN+rVV10, mostly without a U, made every volume smaller than the measured one, by 6% on average. Its competing phases and elements may have used any of our builds. Put on one zero, their energies agreed within 0.13 meV per atom in nine of ten, but about one magnetic run in fifty ended in another state."}, "notes": ["The hull is built from a list of measured and predicted phases of these elements, in the same method. Most of those were relaxed by a learned potential and then loosely by DFT, which in a few left the potential's cell as it was.", "The energies of the metals with a U, and of O₂, F₂ and Cl₂, each have a shift that is fitted to measured formation enthalpies.", "In our tests on fluorides of Cr and Co, the method favoured the metal's higher valence by about 0.2 eV per metal atom, which bears on the energy above the hull.", "A label such as F1 counts that element's sites, in the structure's order.", "The formation energy is relative to fcc In, Cr's fitted energy and F₂'s fitted energy.", "Its gap is called direct or indirect in the zone of the magnetic cell, which is twice as large as the crystal's primitive cell and folds its bands.", "In our tests on five chlorides and bromides, the gap in r²SCAN with a U was up to 1.5 eV too narrow. We have tested no fluoride, whose gap may be several eV too narrow.", "r²SCAN+U+rVV10 can choose the wrong magnetic order, or give one to a crystal that really has none."], "structure": {"cell": {"a": 10.682, "b": 6.545, "c": 3.861, "beta": 100.71}, "sites": [["In", "4i", 0.3352, 0, 0.3159], ["Cr", "2a", 0, 0, 0], ["F", "2c", 0, 0, 0.5], ["F", "8j", 0.1317, 0.2001, 0.071]], "relaxed_in": "r²SCAN+U+rVV10 (U = 1 eV on Cr)", "before_relaxation": {"source": "a calculated one from the Alexandria database", "space_group": "C2/m", "cell": {"a": 11.289, "b": 4.003, "c": 6.582, "beta": 109.34}, "sites": [["In", "4i", 0.339, 0, 0.3298], ["Cr", "2a", 0, 0, 0], ["F", "2b", 0, 0.5, 0], ["F", "4i", 0.1077, 0, 0.298], ["F", "4i", 0.1501, 0, 0.9171]]}}, "values": {"formation_energy_eV_per_atom": -2.413, "energy_above_hull_meV_per_atom": 48, "band_gap_eV": 1.82, "gap_is_direct": false, "least_direct_gap_eV": 1.88, "density_g_per_cm3": 4.72, "volume_Å3_per_atom": 16.58, "magnetic_order": "antiferromagnetic", "kind_of_order_is_decided_in_this_method": true, "net_moment_μB_per_formula_unit": 0.0, "dimensions_of_bonding": 3, "is_polar": false, "nearest_neighbours_Å": {"Cr–F": 1.9, "In–F": 2.53}, "neighbours": {"In": "4 F (2 at 2.53 and 2 at 2.56 Å) [InF₄, all to one side, with angles of 61, 66, 102 and 112°; 2 more F at 3.04 Å]", "Cr": "6 F (4 at 1.90 and 2 at 1.93 Å) [CrF₆ octahedron, angles 87 to 93°]", "F1": "2 Cr at 1.93 Å (180° apart)", "F2": "1 Cr at 1.90 Å and 2 In at 2.53 and 2.56 Å"}, "shortest_distances_of_other_pairs_Å": {"In–In": 3.54, "In–Cr": 3.56, "Cr–Cr": 3.86}, "lowest_mixture_of_other_formulas": [{"formula": "InCrF6", "space_group": "R-3", "share_of_atoms": 0.667, "formation_energy_eV_per_atom": -2.931, "structure_is_from": "Alexandria"}, {"formula": "CrF3", "space_group": "R-3c", "share_of_atoms": 0.167, "formation_energy_eV_per_atom": -3.045, "structure_is_from": "the Materials Project"}, {"formula": "In", "share_of_atoms": 0.167}], "energy_above_that_mixture_meV_per_atom": 48}, "notes_on_the_results": {"notes": ["DFT reaches this structure both by itself and after a learned potential has taken the relaxation's first steps. No distortion of lower symmetry was looked for, except any that an order of spins or orbitals brings, so the crystal may be unstable against one.", "Through its 4 F, In shares edges with 2 In and 1 Cr, and corners with 2 Cr. Through its 6 F, Cr shares edges with 2 In, and corners with 4 In and 2 Cr (Cr–F–Cr 180°).", "Another structure of this formula, one built by analogy with a form of In₂VF₅, in space group P-1, lies 34 meV per atom below the crystal. That structure has a formation energy of −2.447 eV per atom and 15.3 Å³ per atom, and is listed with 16 atoms in its primitive cell. On its own mesh of k-points, that structure's gap is 0.5 eV in r²SCAN+U+rVV10 (a full calculation may find another magnetic order, and a gap that differs by about 1 eV).", "Occupations of the d shells' natural orbitals, out of 1 for each spin, with U = 1 eV on Cr: Cr, majority 0.98 × 2, 0.97, 0.26, 0.22 and minority 0.21, 0.18, 0.09 × 2, 0.08."]}, "run_times": {"relaxation_and_ground_state": ["The learned potential PET-OMat, first guess at the structure, which DFT may not use (8 atoms): 15 s on 4 vCPUs (AMD EPYC).", "r²SCAN+U+rVV10 single point, 8 runs (spin-polarised): from 9 s (8 atoms, 72 k-points, light settings) to 10 s (16 atoms, 36 k-points, light settings) on 4 vCPUs (AMD EPYC), summing to 76 s.", "r²SCAN+U+rVV10 single point, 9 runs (spin-polarised, light settings): from 6 s (16 atoms, 36 k-points) to 11 s (16 atoms, 120 k-points) on 16 vCPUs (AMD EPYC), summing to 66 s.", "r²SCAN+U+rVV10 relaxation, 11 runs (spin-polarised): from 7 s (8 atoms, 45 k-points, 2 steps) to 25 s (16 atoms, 180 k-points, 2 steps) on 16 vCPUs (AMD EPYC), summing to 2.7 min.", "r²SCAN+U+rVV10 single point (8 atoms, 72 k-points, light settings): 54 s on 4 vCPUs (AMD EPYC).", "r²SCAN+U+rVV10 single point with band energies, 2 runs (16 atoms, 180 k-points, spin-polarised): 28 s (bands at 156 k-points) and 29 s (bands at 81 k-points) on 16 vCPUs (AMD EPYC).", "Together these used 85 vCPU-minutes."]}}